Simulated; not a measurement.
{"formula": "CaLa3Ti4O12", "space_group": "Pm", "property": "electric field gradients and quadrupole couplings", "method": {"name": "r²SCAN+U (U = 1.4 eV on Ti)", "program": "dft", "known_error": "In our tests on 74 crystals, none a known magnet or with a U, 83 quadrupole couplings lay typically 10% from the measured ones, but small ones can be far off, and in four salts with nearly degenerate d orbitals Fe's Mössbauer splittings were mostly 1.6 to 3 times too large."}, "notes": ["The gradients are for atoms at rest. Vzz is the tensor's principal value of largest size. A coupling is the size of eQVzz/h, for the isotope's tabulated quadrupole moment Q (Stone, IAEA, INDC(NDS)-0833, 2021). A site's number counts its element's sites in the structure's order.", "The gradients are those of the magnetic state, whose order, uneven filling of the orbitals or slight distortion can give a site a gradient or an asymmetry that the structure's symmetry forbids. Where it makes a site's atoms differ, the largest is given. An NQR line leaves out the hyperfine field of that order, which would split it.", "The remaining notes are on the crystal's structure and ground state.", "r²SCAN+U can choose the wrong magnetic order, or give one to a crystal that really has none.", "A U can give moments to a compound with one d electron that really has none, as it does the metal SrVO₃, and VO₂, whose ions really pair."], "caution": "Some of these results are doubtful; see the notes after them.", "structure": {"cell": {"a": 5.592, "b": 7.818, "c": 5.597, "beta": 90.84}, "sites": [["Ca", "1a", 0.0081, 0, 0.0062], ["La", "1a", 0.489, 0, 0.5035], ["La", "1b", 0.4983, 0.5, 0.4173], ["La", "1b", 0.9847, 0.5, 0.9208], ["Ti", "2c", 0.4943, 0.2453, 0.9602], ["Ti", "2c", 0.9935, 0.2445, 0.4598], ["O", "1a", 0.5824, 0, 0.9581], ["O", "1a", 0.92, 0, 0.43], ["O", "1b", 0.071, 0.5, 0.48], ["O", "1b", 0.4185, 0.5, 0.9604], ["O", "2c", 0.1968, 0.2042, 0.7459], ["O", "2c", 0.2834, 0.2123, 0.2528], ["O", "2c", 0.7063, 0.2905, 0.6684], ["O", "2c", 0.786, 0.2957, 0.1793]], "relaxed_in": "r²SCAN+U (U = 1.4 eV on Ti)", "starting_structure": "a guess, made by putting other elements into another crystal's structure, and relaxing or resizing it with learned potentials"}, "values": {"sites": {"Ca": {"Vzz_1e21_V_per_m2": -2.58, "asymmetry": 0.2, "isotope": "43Ca", "quadrupole_coupling_size_MHz": 2.55, "highest_NQR_line_MHz": 0.544}, "La1": {"Vzz_1e21_V_per_m2": -7.65, "asymmetry": 0.84, "Vzz_axis": "at 45° to its shortest bond (to O)", "isotope": "139La", "quadrupole_coupling_size_MHz": 38.1, "highest_NQR_line_MHz": 7.56}, "La2": {"Vzz_1e21_V_per_m2": -8.22, "asymmetry": 0.91, "Vzz_axis": "at 41° to its shortest bond (to O)", "isotope": "139La", "quadrupole_coupling_size_MHz": 41.0, "highest_NQR_line_MHz": 7.99}, "La3": {"Vzz_1e21_V_per_m2": -12.9, "asymmetry": 0.51, "Vzz_axis": "at 42° to its shortest bond (to O)", "isotope": "139La", "quadrupole_coupling_size_MHz": 64.4, "highest_NQR_line_MHz": 13.4}, "Ti1": {"Vzz_1e21_V_per_m2": -5.94, "asymmetry": 0.88, "isotope": "49Ti", "quadrupole_coupling_size_MHz": 35.5, "highest_NQR_line_MHz": 6.96}, "Ti2": {"Vzz_1e21_V_per_m2": 2.08, "asymmetry": 0.66, "isotope": "49Ti", "quadrupole_coupling_size_MHz": 12.4, "highest_NQR_line_MHz": 2.53}, "O1": {"Vzz_1e21_V_per_m2": -0.46, "asymmetry": 0.16, "isotope": "17O", "quadrupole_coupling_size_MHz": 0.284, "highest_NQR_line_MHz": 0.085}, "O2": {"Vzz_1e21_V_per_m2": -1.41, "asymmetry": 0.09, "isotope": "17O", "quadrupole_coupling_size_MHz": 0.873, "highest_NQR_line_MHz": 0.262}, "O3": {"Vzz_1e21_V_per_m2": -1.43, "asymmetry": 0.86, "isotope": "17O", "quadrupole_coupling_size_MHz": 0.886, "highest_NQR_line_MHz": 0.24}, "O4": {"Vzz_1e21_V_per_m2": -0.59, "asymmetry": 0.89, "isotope": "17O", "quadrupole_coupling_size_MHz": 0.364, "highest_NQR_line_MHz": 0.098}, "O5": {"Vzz_1e21_V_per_m2": -1.31, "asymmetry": 0.63, "isotope": "17O", "quadrupole_coupling_size_MHz": 0.81, "highest_NQR_line_MHz": 0.228}, "O6": {"Vzz_1e21_V_per_m2": 1.32, "asymmetry": 0.06, "isotope": "17O", "quadrupole_coupling_size_MHz": 0.818, "highest_NQR_line_MHz": 0.245}, "O7": {"Vzz_1e21_V_per_m2": -1.57, "asymmetry": 0.75, "isotope": "17O", "quadrupole_coupling_size_MHz": 0.971, "highest_NQR_line_MHz": 0.268}, "O8": {"Vzz_1e21_V_per_m2": -1.17, "asymmetry": 0.92, "isotope": "17O", "quadrupole_coupling_size_MHz": 0.726, "highest_NQR_line_MHz": 0.195}}}, "ground_state": {"method": "r²SCAN+U", "program": "dft", "energy_above_hull_meV_per_atom": 4, "magnetic_order": "antiferromagnetic"}, "notes_on_the_results": {"notes": ["Where the asymmetry is near 1, Vzz's sign and axis say little.", "The remaining notes are on the crystal's structure and ground state.", "The electrons with a U may settle in several states, and this is the lowest that a search found in this cell."]}, "run_times": {"this_property": ["r²SCAN+U single point with electric field gradients (40 atoms, 200 k-points, spin-polarised): 3.5 min on 16 vCPUs (AMD EPYC)."]}}